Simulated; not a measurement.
{"title": "C₂H₅* → C₂H₅(g), at a surface Al atom on AlSb(110)", "sort": "desorption of a radical", "process": "epitaxy on AlSb from the vapour, or its doping, pretreatment or contamination", "equation": "C₂H₅* → C₂H₅(g)", "surface": "AlSb(110): unreconstructed, and the face of cleavage rather than the usual one of growth. It is clean but for the reacting site. The site is two bonded surface atoms (Al and Sb), of which the first bears C₂H₅ and the second nothing. The step takes place at the first of those two atoms. In the equation, * marks a group on the surface.", "series": [{"series": "desorption of a radical, as the crystal changes (reaction: C₂H₅* → C₂H₅(g); face: (110); cover of the other sites: none; other atom's group: nothing)", "what_changes": "the crystal", "here": "AlSb, at a surface Al atom"}, {"series": "desorption of a radical, as the reaction changes (crystal: AlSb; face: (110); cover of the other sites: none; other atom's group: nothing; at a surface Al atom)", "what_changes": "the reaction", "here": "C₂H₅* → C₂H₅(g)"}], "method": {"slab": "The slab has 5 atomic layers, and was built at the bulk's r²SCAN+rVV10 lattice constants. Its lowest layer is held, as is the underside's ending of H. The top's reconstruction and cover were chosen, and weren't tested against others. For this record DFT relaxed all but the 24 held atoms of the slab's 79 (Al₃₀Sb₃₀C₂H₁₇), in a periodic cell of 13.06 by 12.32 Å at 90° (1.61 nm²) that is 27.5 Å high.", "dft": "Plane-wave PAW DFT in our DFT code, with a cutoff of 510 eV (around which the plane waves fade out), a 2×2 mesh of k-points shifted from Γ by 0.5 and 0.5 of a step, Gaussian smearing of 0.02 eV and a dipole correction. Each gas is one molecule in a box, at the same cutoff. Structures were converged on r²SCAN+rVV10's own forces, to 0.03 eV/Å unless a doubt says otherwise, by our optimiser, in which a learned potential only chooses the next point. Each energy is then a single point with a search for lower electronic states, magnetic ones included. The values in HSE06-D3(BJ), rev-vdW-DF2, RPBE and ωB97M-V are such single points on r²SCAN+rVV10's structures, and not those methods' own minima or saddles. RPBE has no dispersion term, so can put a state that dispersion binds, as it does a large adsorbed molecule, far too high.", "search": "Where a state's sites or forms were searched, that was done with the potential PET-MAD (PET-MAD-S 1.6, learned from r²SCAN without spin), with D3(BJ) added. DFT relaxed the lowest few, and its lowest is given, passing over any that were seen to have split or swapped atoms. A lower form may exist.", "warnings": "The optimiser's points go through the program's interface for dynamics, which can warn of a trajectory's energy whenever the search jumps to an unrelated structure. A real change of electronic state at a given structure shows against its single point, and is then listed as a doubt."}, "known_errors": ["Too few measurements were found to check this sort of step. Against the measured barrier to methyl's desorption from GaAs(001), whose face and coverage needn't be ours, r²SCAN+rVV10 was 0.37 eV too low (19% of its size). On the same structures the error was 0.26 eV (13%) in HSE06-D3(BJ), 0.36 eV (18%) in rev-vdW-DF2, 0.74 eV (38%) in RPBE.", "On our structures, mostly of non-metals, VASP's single points repeated 133 of r²SCAN+rVV10's barriers to 0.008 eV on average (1% of their mean size), and 159 reaction energies to 0.012 eV (1%). A finer k-mesh moved such values by under 0.01 eV on average (under 1%), and by 0.17 eV at most.", "Energies are electronic ones, extrapolated to no smearing, with no zero-point, thermal or entropy terms and no spin–orbit coupling. They hold for this slab and coverage, and the slab's size wasn't varied for this case."], "values": [{"quantity": "desorption energy", "definition": "The energy that it takes to break the Al–C bond and carry the radical to the gas, with the surface relaxed before and after. No path between the two was calculated.", "eV": {"r²SCAN+rVV10": 1.54, "HSE06-D3(BJ)": 1.66, "rev-vdW-DF2": 1.61, "RPBE": 1.15}, "agreement": "The slab's 3 methods with dispersion agree on the sign, and span 0.12 eV, or 8% of r²SCAN+rVV10's value. RPBE, without dispersion, has the same sign as r²SCAN+rVV10."}], "states": {"about": "All of these are r²SCAN+rVV10's, unless a key names another method. An atom's number is its place in the cell, and a bonded neighbour is any atom within about 1.3 times the sum of the covalent radii, which at a saddle can be a mere contact. Atoms' moments are Hirshfeld's. A slab's gap and edges are those of the whole thin slab at its k-points, surface states and underside included, so they aren't the material's own. Those points omit Γ, so they can overstate even the slab's gap, and serve only to compare states. Where a molecule has no bound empty level, its LUMO is a state of its box. The dipole is the whole cell's, and is positive where its positive end is on top.", "each": [{"state": "the surface before", "formula": "Al₃₀Sb₃₀C₂H₁₇", "forms_relaxed_by_dft": 2, "bonded_neighbours_Å": {"Al8": "C73 1.97, Sb4 2.68, Sb20 2.71, Sb5 2.76", "C73": "H78 1.10, H79 1.10, C74 1.53, Al8 1.97"}, "bader_charges_e": {"Al8": 1.98, "C73": -0.69}, "moments_muB": {"cell": 1.0, "Sb5": 0.62}, "gap_eV": {"r²SCAN+rVV10": 0.63, "HSE06-D3(BJ)": 0.96}, "band_edges_from_the_vacuum_eV": {"r²SCAN+rVV10": {"highest_filled": -5.27, "lowest_empty": -4.64}, "HSE06-D3(BJ)": {"highest_filled": -5.43, "lowest_empty": -4.47}}, "dipole_e_Å": 0.16, "positions_Å": "Sb4 2.15 4.29 16.39; Sb5 6.45 4.71 15.93; Al8 4.10 6.12 16.25; Sb20 4.36 7.57 13.98; C73 4.27 7.18 17.90; C74 4.40 6.34 19.17; H78 5.13 7.86 17.80; H79 3.39 7.83 17.96"}, {"state": "the surface after", "formula": "Al₃₀Sb₃₀H₁₂", "forms_relaxed_by_dft": 2, "bonded_neighbours_Å": {"Al8": "Sb20 2.63, Sb5 2.64, Sb4 2.64"}, "bader_charges_e": {"Al8": 1.65}, "gap_eV": {"r²SCAN+rVV10": 1.44, "HSE06-D3(BJ)": 1.76}, "band_edges_from_the_vacuum_eV": {"r²SCAN+rVV10": {"highest_filled": -5.35, "lowest_empty": -3.91}, "HSE06-D3(BJ)": {"highest_filled": -5.51, "lowest_empty": -3.74}}, "dipole_e_Å": 0.14, "positions_Å": "Sb4 2.18 4.33 16.36; Sb5 6.54 4.34 16.36; Al8 4.36 5.61 15.58; Sb20 4.36 7.65 13.92"}, {"state": "C₂H₅ in the gas", "formula": "C₂H₅", "bonded_neighbours_Å": {"C1": "H6 1.08, H7 1.08, C2 1.48"}, "bader_charges_e": {"C1": -0.07}, "moments_muB": {"molecule": 1.0, "C1": 0.74}, "homo_lumo_gap_eV": {"r²SCAN+rVV10": 3.42, "HSE06-D3(BJ)": 4.01}}]}, "run_times": ["relaxations with the learned potential PET-MAD and D3(BJ), 2 runs (72 to 79 atoms): 22 to 28 s each on 8 vCPUs (AMD EPYC).", "r²SCAN+rVV10 relaxation in our DFT code, with the learned potential PET-MAD choosing the steps, 4 runs (72 to 79 atoms): 45 to 1,198 s each on 16 vCPUs (AMD EPYC, Intel Xeon).", "r²SCAN+rVV10 single point in our DFT code, with a search for lower electronic states, 4 runs (72 to 79 atoms): 102 to 335 s each on 16 vCPUs (AMD EPYC, Intel Xeon, Intel Xeon 6975P-C).", "rev-vdW-DF2 single point in our DFT code, with a search for lower electronic states, 2 runs (72 to 79 atoms): 94 to 129 s each on 16 vCPUs (AMD EPYC, Intel Xeon).", "RPBE single point in our DFT code, with a search for lower electronic states, 2 runs (72 to 79 atoms): 68 to 125 s each on 16 vCPUs (Intel Xeon).", "HSE06-D3(BJ) single point in our DFT code, with a search for lower electronic states, 2 runs (72 to 79 atoms): 21 to 24 s each on one H100.", "ωB97M-V single point in our DFT code, with a search for lower electronic states (72 atoms): 64 s on one H100.", "r²SCAN+rVV10 relaxation of a molecule in our DFT code, with the learned potential PET-MAD choosing the steps (7 atoms): 41 s on 8 vCPUs (AMD EPYC).", "r²SCAN+rVV10 single point of a molecule in our DFT code, with a search for lower electronic states (7 atoms): 25 s on 8 vCPUs (AMD EPYC).", "rev-vdW-DF2 single point of a molecule in our DFT code, with a search for lower electronic states (7 atoms): 16 s on 8 vCPUs (AMD EPYC).", "RPBE single point of a molecule in our DFT code, with a search for lower electronic states (7 atoms): 10 s on 8 vCPUs (AMD EPYC).", "HSE06-D3(BJ) single point of a molecule in our DFT code, with a search for lower electronic states (7 atoms): 13 s on 8 vCPUs (AMD EPYC).", "ωB97M-V single point of a molecule in our DFT code, with a search for lower electronic states (7 atoms): 29 s on 8 vCPUs (AMD EPYC)."]}